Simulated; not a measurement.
{"formula": "Ba3Rh7Si2", "space_group": "R-3m", "property": "electric field gradients and quadrupole couplings", "method": {"name": "r²SCAN", "program": "dft", "known_error": "In our tests on 74 crystals, 83 quadrupole couplings of various elements lay typically 10% from the measured ones, and within 25% four times in five, though small ones can be far off."}, "notes": ["The gradients are for atoms at rest. Vzz is the tensor's principal value of largest size. A coupling is the size of eQVzz/h, for the isotope's tabulated quadrupole moment Q (Stone, IAEA, INDC(NDS)-0833, 2021). A site's number counts its element's sites in the structure's order."], "caution": "Some of these results are doubtful; see the notes after them.", "structure": {"cell": {"a": 5.756, "c": 23.891}, "sites": [["Ba", "3a", 0, 0, 0], ["Ba", "6c", 0, 0, 0.1421], ["Rh", "3b", 0, 0, 0.5], ["Rh", "18h", 0.1602, 0.8398, 0.4042], ["Si", "6c", 0, 0, 0.3309]], "relaxed_in": "r²SCAN", "starting_structure": "a guess, made by putting other elements into another crystal's structure, and relaxing or resizing it with learned potentials"}, "values": {"sites": {"Ba1": {"Vzz_1e21_V_per_m2": 23.4, "asymmetry": 0.0, "Vzz_axis": "along c (towards a neighbouring Ba)", "isotope": "137Ba", "quadrupole_coupling_size_MHz": 133, "highest_NQR_line_MHz": 66.6}, "Ba2": {"Vzz_1e21_V_per_m2": 1.9, "asymmetry": 0.0, "Vzz_axis": "along c (towards a neighbouring Ba)", "isotope": "137Ba", "quadrupole_coupling_size_MHz": 10.8, "highest_NQR_line_MHz": 5.42}, "Rh1": {"Vzz_1e21_V_per_m2": -8.55, "asymmetry": 0.0}, "Rh2": {"Vzz_1e21_V_per_m2": -8.4, "asymmetry": 0.5}, "Si": {"Vzz_1e21_V_per_m2": -3.46, "asymmetry": 0.0}}}, "ground_state": {"method": "r²SCAN", "program": "dft", "energy_above_hull_meV_per_atom": 0, "magnetic_order": "none"}, "notes_on_the_results": {"notes": ["At Rh1, Rh2 and Si, a coarser mesh of k-points may change the gradient by up to a quarter, or by 0.04 × 10²¹ V/m² where it is small."]}, "run_times": {"this_property": ["r²SCAN single point with electric field gradients (12 atoms, 864 k-points): 11 s on 16 vCPUs (AMD EPYC).", "r²SCAN single point with electric field gradients (12 atoms, 500 k-points): 23 s on 4 vCPUs (AMD EPYC).", "Together these used 4.5 vCPU-minutes."]}}